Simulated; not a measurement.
{"series": "Co adatoms on Ti(0001), under strain", "what_changes": "the biaxial strain", "about": "These values are gathered from the members' own records, and the series may have further members that aren't given here. A pair of members is compared in the methods that have both. The methods disagree on it if two put it in opposite orders, each by more than any stated margin, and it's otherwise too close to tell if one is within that margin. Signs are counted likewise. A percentage is null where the mean size is within the margin. Agreement between methods doesn't show that they're right.", "quantities": [{"quantity": "barrier for hopping, in the easiest direction, in eV", "methods_and_checks": [{"for": ["3% of biaxial compression", "1.5% of biaxial compression", "1.5% of biaxial tension", "3% of biaxial tension"], "about": "Plane-wave PAW in the DFT code. Sites and paths were searched on a learned potential that was corrected to each member's first method, and were converged in every semilocal one, while any hybrid's values are single points. A barrier for hopping is the highest saddle on the lowest route that was found from the adatom's lowest site to a copy of it, less that site's energy. On flat faces, mostly of metals, r²SCAN+rVV10's barriers have a median error of 26% against 87 measurements, which misses our mark of 20%. No strained, capped, alloyed or partly covered metal was among them."}, {"for": ["no strain"], "about": "Plane-wave PAW in the DFT code. Sites and paths were searched on a learned potential that was corrected to each member's first method, and were converged in every semilocal one, while any hybrid's values are single points. A barrier for hopping is the highest saddle on the lowest route that was found from the adatom's lowest site to a copy of it, less that site's energy. On flat faces, mostly of metals, r²SCAN+rVV10's barriers have a median error of 26% against 87 measurements, which misses our mark of 20%."}], "members": [{"member": "3% of biaxial compression", "note": "Its own record lists a doubt.", "PBEsol": 0.275, "r²SCAN+rVV10": 0.098, "RPBE": 0.214}, {"member": "1.5% of biaxial compression", "note": "Its own record lists a doubt.", "PBEsol": 0.279, "r²SCAN+rVV10": 0.081, "RPBE": 0.222}, {"member": "no strain", "note": "Its own record lists a doubt, and the adatom is only metastable on the surface.", "PBEsol": 0.277, "r²SCAN+rVV10": 0.126, "RPBE": 0.222}, {"member": "1.5% of biaxial tension", "note": "Its own record lists a doubt, and the adatom is only metastable on the surface. A rearranged structure has an adsorption energy of -6.20 eV in PBEsol.", "PBEsol": 0.271, "r²SCAN+rVV10": 0.124, "RPBE": 0.217}, {"member": "3% of biaxial tension", "note": "Its own record lists a doubt, and the adatom is only metastable on the surface. A rearranged structure has an adsorption energy of -6.22 eV in PBEsol.", "PBEsol": 0.291, "r²SCAN+rVV10": 0.063, "RPBE": 0.207}], "agreement": {"margin": 0.02, "all methods": {"on_each_member's_sign": {"agree": 5, "disagree": 0}, "on_each_pair's_order": {"agree": 0, "disagree": 0, "too_close_to_tell": 10}}, "r²SCAN+rVV10 against PBEsol": {"on_each_member's_sign": {"agree": 5, "disagree": 0}, "on_each_pair's_order": {"agree": 0, "disagree": 0, "too_close_to_tell": 10}, "mean_difference": -0.18, "mean_absolute_difference_as_percent_of_the_mean_size": 64.7, "mean_absolute_difference_in_changes_between_members_as_percent_of_their_mean_size": null}, "RPBE against PBEsol": {"on_each_member's_sign": {"agree": 5, "disagree": 0}, "on_each_pair's_order": {"agree": 0, "disagree": 0, "too_close_to_tell": 10}, "mean_difference": -0.0622, "mean_absolute_difference_as_percent_of_the_mean_size": 22.3, "mean_absolute_difference_in_changes_between_members_as_percent_of_their_mean_size": null}}}, {"quantity": "adsorption energy, in eV", "methods_and_checks": ["Plane-wave PAW in the DFT code. Sites and paths were searched on a learned potential that was corrected to each member's first method, and were converged in every semilocal one, while any hybrid's values are single points. An adsorption energy is from the clean slab and the free atom, and is negative where the atom binds. Against 26 measured adsorption energies of metal atoms, nearly all on metals, r²SCAN+rVV10's median error is 26% (0.53 eV; always guessing the measured median gives 15%), and it binds too strongly in 21. That misses our mark of 10%."], "members": [{"member": "3% of biaxial compression", "note": "Its own record lists a doubt.", "PBEsol": -5.868, "r²SCAN+rVV10": -4.313, "RPBE": -4.376}, {"member": "1.5% of biaxial compression", "note": "Its own record lists a doubt.", "PBEsol": -5.811, "r²SCAN+rVV10": -4.188, "RPBE": -4.351}, {"member": "no strain", "note": "Its own record lists a doubt, and the adatom is only metastable on the surface.", "PBEsol": -5.772, "r²SCAN+rVV10": -4.153, "RPBE": -4.328}, {"member": "1.5% of biaxial tension", "note": "Its own record lists a doubt, and the adatom is only metastable on the surface. A rearranged structure has an adsorption energy of -6.20 eV in PBEsol.", "PBEsol": -5.749, "r²SCAN+rVV10": -4.097, "RPBE": -4.297}, {"member": "3% of biaxial tension", "note": "Its own record lists a doubt, and the adatom is only metastable on the surface. A rearranged structure has an adsorption energy of -6.22 eV in PBEsol.", "PBEsol": -5.741, "r²SCAN+rVV10": -4.008, "RPBE": -4.272}], "agreement": {"margin": 0.02, "all methods": {"on_each_member's_sign": {"agree": 5, "disagree": 0}, "on_each_pair's_order": {"agree": 9, "disagree": 0, "too_close_to_tell": 1}}, "r²SCAN+rVV10 against PBEsol": {"on_each_member's_sign": {"agree": 5, "disagree": 0}, "on_each_pair's_order": {"agree": 9, "disagree": 0, "too_close_to_tell": 1}, "mean_difference": 1.64, "mean_absolute_difference_as_percent_of_the_mean_size": 28.3, "mean_absolute_difference_in_changes_between_members_as_percent_of_their_mean_size": 123.1}, "RPBE against PBEsol": {"on_each_member's_sign": {"agree": 5, "disagree": 0}, "on_each_pair's_order": {"agree": 9, "disagree": 0, "too_close_to_tell": 1}, "mean_difference": 1.46, "mean_absolute_difference_as_percent_of_the_mean_size": 25.3, "mean_absolute_difference_in_changes_between_members_as_percent_of_their_mean_size": 35.8}}}, {"quantity": "barrier for exchange with a surface atom, in eV", "methods_and_checks": [{"for": ["no strain"], "about": "Plane-wave PAW in the DFT code. Sites and paths were searched on a learned potential that was corrected to each member's first method, and were converged in every semilocal one, while any hybrid's values are single points. In an exchange the adatom takes a surface atom's place, and that atom becomes the adatom. On flat faces, mostly of metals, r²SCAN+rVV10's barriers have a median error of 26% against 87 measurements, which misses our mark of 20%."}, {"for": ["1.5% of biaxial tension"], "about": "Plane-wave PAW in the DFT code. Sites and paths were searched on a learned potential that was corrected to each member's first method, and were converged in every semilocal one, while any hybrid's values are single points. In an exchange the adatom takes a surface atom's place, and that atom becomes the adatom. On flat faces, mostly of metals, r²SCAN+rVV10's barriers have a median error of 26% against 87 measurements, which misses our mark of 20%. No strained, capped, alloyed or partly covered metal was among them."}], "members": [{"member": "no strain", "note": "Its own record lists a doubt, and the adatom is only metastable on the surface.", "PBEsol": 0.989, "RPBE": 1.333}, {"member": "1.5% of biaxial tension", "note": "Its own record lists a doubt, and the adatom is only metastable on the surface. A rearranged structure has an adsorption energy of -6.20 eV in PBEsol.", "PBEsol": 0.829, "RPBE": 1.17}], "agreement": {"margin": 0.02, "RPBE against PBEsol": {"on_each_member's_sign": {"agree": 2, "disagree": 0}, "on_each_pair's_order": {"agree": 1, "disagree": 0}, "mean_difference": 0.342, "mean_absolute_difference_as_percent_of_the_mean_size": 37.7, "mean_absolute_difference_in_changes_between_members_as_percent_of_their_mean_size": 1.9}}}]}